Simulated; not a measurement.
{"formula": "CuCl", "space_group": "Fm-3m", "property": "band gap", "method": {"name": "HSE06, without phonons or spin–orbit coupling, but for the values that name the coupling", "program": "dft", "known_error": "In our tests on 80 compounds of Cu or Ag, HSE06 missed the measured gap by 0.35 eV on average, and was usually too narrow."}, "notes": ["The remaining notes are on the crystal's structure and ground state.", "Another structure of this formula, one from Alexandria in space group I4/m, lies 165 meV per atom below the crystal.", "r²SCAN binds monovalent Cu in halides too weakly against divalent Cu and the metal, by 0.3 to 0.5 eV for each Cu atom in our tests against measurement. So it makes the real CuCl, CuBr and CuI unstable, and halides with less Cu too stable."], "caution": "The crystal's structure or ground state is in some doubt; see the notes after the results.", "structure": {"cell": {"a": 5.081}, "sites": [["Cu", "4a", 0, 0, 0], ["Cl", "4b", 0.5, 0.5, 0.5]], "relaxed_in": "r²SCAN", "starting_structure": "a calculated one from the Materials Project"}, "values": {"band_gap_eV": 2.33, "gap_type": "indirect", "valence_top_at": "L", "conduction_bottom_at": "Γ", "least_direct_gap_eV": 4.21, "least_direct_gap_at": "X", "band_gap_with_spin_orbit_eV": 2.3}, "measured": ["Measured on CuCl (sphalerite, F-43m): band gap 3.4 eV (4.2 K, direct).", "Measured on CuCl (zincblende, F-43m): band gap 3.4 eV.", "Measured on CuCl (F-43m): band gap 3.35 eV (298 K, direct).", "Measured on CuCl (F-43m): band gap 3.4 eV (direct).", "Measured on CuCl (F-43m): band gap 3.31 eV.", "Measured on CuCl (γ, F-43m): band gap 3.39 eV."], "ground_state": {"method": "r²SCAN", "program": "dft", "energy_above_hull_meV_per_atom": 194, "band_gap_eV": 0.92, "magnetic_order": "none"}, "notes_on_the_results": {"notes": ["The gap with spin–orbit coupling is HSE06's, less the 0.03 eV that the coupling takes from the gap in r²SCAN on this structure.", "The remaining notes are on the crystal's structure and ground state.", "Another structure of this formula, one from the Materials Project in space group F-43m, lies 141 meV per atom below the crystal."]}, "run_times": {"this_property": ["HSE06 single point with band energies (2 atoms, 432 k-points, bands at 1 k-point): 5 s on 16 vCPUs (AMD EPYC).", "r²SCAN+SOC single point with band energies (2 atoms, 432 k-points, with a search for the band edges over many further k-points): 6 s on 4 vCPUs (Intel Xeon).", "Together these used 1.7 vCPU-minutes.", "Of these, the runs added for a study of the band edges with spin–orbit coupling (methods run: r²SCAN+SOC) used 24 vCPU-seconds.", "A calculation may also rest on runs that weren't added for it."]}}